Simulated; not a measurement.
{"formula": "CoPdSi", "space_group": "P4/nmm", "property": "relaxed structure and formation energy", "method": {"name": "r²SCAN", "program": "dft", "known_error": "On magnetic metals in our tests, it missed measured formation enthalpies by 0.08 eV per atom and volumes by 2% on average. Its competing phases and elements may have used any of our builds. Put on one zero, their energies agreed within 0.13 meV per atom in nine of ten, but about one magnetic run in fifty ended in another state."}, "notes": ["A learned potential took the relaxation's first steps, and DFT finished it. No distortion of lower symmetry was looked for, except any that an order of spins or orbitals brings, so the crystal may be unstable against one.", "The hull is built from a list of measured and predicted phases of these elements, in the same method. Most of those were relaxed by a learned potential and then loosely by DFT, which in a few left the potential's cell as it was.", "In our tests the cohesive energies of 22 transition metals missed by 0.4 eV per atom on average, and a compound carries its elements' errors in proportion.", "The states at the Fermi level are averaged over about 0.1 eV.", "r²SCAN puts the magnetic metals Cr, Fe and Co too low in energy beside many of their compounds, so one that has been made can seem unstable, most of all where that element is among its competing phases. In our tests, the formation energies of CoSb, Co₂P, Zr₂Co, HfCo₂, FeGe, FeSi and Cr₃Si lay about 0.1 to 0.2 eV per atom above measured ones, but those of Pt's alloys with Cr or Fe (CrPt₃, FePt, FePt₃ and Fe₃Pt) lay about as far below."], "caution": "Some of these results are doubtful; see the notes after them.", "values": {"formation_energy_eV_per_atom": -0.447, "energy_above_hull_meV_per_atom": 54, "cohesive_energy_eV_per_atom": 4.95, "band_gap_eV": 0.0, "states_at_fermi_level_per_eV_per_atom": 0.62, "unenhanced_sommerfeld_coefficient_mJ_per_K2_per_mol_of_atoms": 1.46, "density_g_per_cm3": 8.55, "volume_Å3_per_atom": 12.53, "magnetic_order": "ferromagnetic", "kind_of_order_is_decided_in_this_method": false, "net_moment_μB_per_formula_unit": 0.3, "dimensions_of_bonding": 3, "is_polar": false, "nearest_neighbours_Å": {"Co–Si": 2.26, "Pd–Si": 2.39}, "neighbours": {"Co": "4 Si at 2.26 Å, 4 Co at 2.50 Å and 4 Pd at 2.84 Å [distorted cuboctahedron]", "Pd": "5 Si (1 at 2.39 and 4 at 2.63 Å), 4 Co at 2.84 Å and 4 Pd at 2.95 Å", "Si": "4 Co at 2.26 Å and 5 Pd (1 at 2.39 and 4 at 2.63 Å)"}, "shortest_distances_of_other_pairs_Å": {"Si–Si": 3.53}, "lowest_mixture_of_other_formulas": [{"formula": "Pd2Si", "space_group": "P-62m", "share_of_atoms": 0.5, "formation_energy_eV_per_atom": -0.683, "structure_is_from": "the Materials Project"}, {"formula": "Co3Si", "space_group": "Fm-3m", "share_of_atoms": 0.333, "formation_energy_eV_per_atom": -0.24, "structure_is_by_analogy": true}, {"formula": "CoSi", "space_group": "P2_13", "share_of_atoms": 0.167, "formation_energy_eV_per_atom": -0.479, "structure_is_from": "the Materials Project"}], "energy_above_that_mixture_meV_per_atom": 54}, "structure": {"origin_choice": 2, "cell": {"a": 3.535, "c": 6.014}, "sites": [["Co", "2a", 0.75, 0.25, 0], ["Pd", "2c", 0.25, 0.25, 0.3691], ["Si", "2c", 0.25, 0.25, 0.7671]], "relaxed_in": "r²SCAN", "before_relaxation": {"source": "a calculated one from the Alexandria database", "space_group": "P4/nmm", "origin_choice": 2, "cell": {"a": 3.561, "c": 6.075}, "sites": [["Co", "2a", 0.75, 0.25, 0], ["Pd", "2c", 0.25, 0.25, 0.3694], ["Si", "2c", 0.25, 0.25, 0.7673]]}}, "notes_on_the_results": {"notes": ["The formation energy is relative to ferromagnetic fcc Co (lower in r²SCAN than its usual form), fcc Pd (ferromagnetic in r²SCAN, unlike the real metal; the moments lower that metal by about 10 meV per Pd atom) and diamond Si.", "Learned potentials relaxed some other structures of this formula and put them higher, and DFT didn't calculate them, so one may still be lower. The nearest is in space group P-62m, and is estimated to lie about 50 meV per atom higher.", "The relaxed crystal is itself among the listed phases, one from Alexandria.", "The magnetic order is undecided, since the lowest states are too close to rank with confidence. DFT often gives a metal weak moments that the real one lacks, so this one's may not be real."]}, "run_times": {"relaxation_and_ground_state": ["The learned potential PET-OMat, first guess at the structure, which DFT may not use (6 atoms): 8 s on 4 vCPUs (Intel Xeon).", "r²SCAN single point, 11 runs: from 6 s (6 atoms, 392 k-points, light settings) to 22 s (12 atoms, 196 k-points, spin-polarised, light settings) on 4 vCPUs (AMD EPYC), summing to 2.1 min.", "r²SCAN single point, 2 runs (12 atoms, spin-polarised): 9 s (576 k-points) and 16 s (216 k-points, light settings) on 16 vCPUs (AMD EPYC).", "r²SCAN relaxation (6 atoms, 512 k-points, spin-polarised, 6 steps): 9 s on 16 vCPUs (AMD EPYC).", "r²SCAN relaxation (6 atoms, 486 k-points, 5 steps): 9 s on 4 vCPUs (AMD EPYC).", "r²SCAN single point, 2 runs (12 atoms, 200 k-points, spin-polarised, light settings): 35 to 40 s each on 4 vCPUs (AMD EPYC).", "r²SCAN single point (12 atoms, 250 k-points, spin-polarised, light settings): 27 s on 16 vCPUs (AMD EPYC).", "r²SCAN single point with band energies (6 atoms, 1,152 k-points, bands at 270 k-points, spin-polarised): 12 s on 16 vCPUs (AMD EPYC).", "Together these used 34 vCPU-minutes."]}}